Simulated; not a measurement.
{"formula": "Ca3Al2Si3O12", "space_group": "Ia-3d", "property": "the elastic constants, and the bulk, shear and Young's moduli", "method": {"name": "small strains, starting from the crystal as relaxed in AM05", "program": "VASP 6.6.1", "run_in": "AM05", "as_run": ["VASP strained the relaxed crystal, in AM05."], "in_general": "The cell is strained slightly along each independent direction, its atoms are relaxed, and the elastic constants are read from the stresses, in the ground state's own method and magnetic order. The moduli are Hill's means for a dense polycrystal at 0 K. They say how a perfect crystal gives at first, and nothing of when it yields or breaks. Our DFT code, VASP or ABINIT gives the forces and stresses, and our own scripts fit the constants to them. Outside our DFT code they also relax the atoms, and they correct VASP's stress for its cutoff."}, "notes": ["VASP strained the relaxed crystal, in AM05."], "values": {"bulk_modulus_in_GPa": 158, "shear_modulus_in_GPa": 100, "Young's_modulus_in_GPa": 248}, "structure": {"cell": {"a": 11.863}, "sites": [["Ca", "24c", 0.125, 0, 0.25], ["Al", "16a", 0, 0, 0], ["Si", "24d", 0.375, 0, 0.25], ["O", "96h", 0.0377, 0.0454, 0.6512]], "relaxed_in": "AM05", "starting_structure": "a measured one from the Crystallography Open Database"}, "notes_on_the_results": {"notes": ["Elastic constants in GPa (atoms relaxed under strains of about 1%): C₁₁ = 300, C₁₂ = 87.2, C₄₄ = 96.5.", "A polycrystal, by Hill's mean: bulk modulus 158 GPa, shear modulus 100 GPa, Young's modulus 248 GPa, Poisson's ratio 0.24."]}, "run_times": {"this_calculation": ["The learned potential PET-OMat, finite-difference Hessian to precondition DFT's relaxation, 2 runs (80 atoms): 26 to 27 s each on 4 vCPUs (AMD EPYC).", "VASP, AM05 relaxation in a fixed cell for the elastic constants, 2 runs (80 atoms, 3×3×3 k-mesh, 3 steps): 19 to 29 min each on 32 vCPUs (AMD EPYC).", "Together these used 25 vCPU-hours."]}}